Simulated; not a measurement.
{"formula": "La2Pd4P3", "space_group": "I-4m2", "property": "surface energy and work function", "of": {"face": "(1 0 1)", "terminations": ["La, with Pd at 0.53 Å, La at 1.06 Å and P at 1.55 Å beneath it as cut", "Pd, with P at 0.51 Å, Pd at 0.81 Å, P at 1.10 Å, Pd at 1.61 Å and P at 1.83 Å beneath it as cut"]}, "method": {"name": "r²SCAN on a slab", "program": "dft", "known_error": "In our r²SCAN tests, work functions were 0.2 eV too low on average and up to 0.7 (37 faces of 16 crystals), and five elements' mean surface energies within 21% of measurement; compounds' are untested."}, "notes": ["The surface stress is rough: in our test on one face of a metal, it went from 0.8 to 1.9 N/m with the mesh and the thickness.", "The cut breaks 16.8 La–Pd (3.24 to 3.38 Å), 12.0 La–P (3.14 to 3.16 Å), 7.2 Pd–P (2.34 to 2.53 Å) and 4.8 Pd–Pd (2.96 Å) bonds per nm², for the two new faces together.", "The slab's two sides differ, so its energy and stress are their means, and any pair of numbers is in the order of the terminations.", "The slab is bare and stoichiometric. A learned potential (PET-OMat) chose its cut and starting positions, from which r²SCAN relaxed it, with its middle held. A reconstruction may have been missed, and no other thickness was tried."], "values": {"mean_surface_energy_J_per_m2": 1.37, "work_function_eV": [2.87, 4.71], "mean_tensile_surface_stress_averaged_over_directions_N_per_m": 1.3, "outer_atoms_move_out_from_slab_middle_A": [{"La": -0.23}, {"Pd": -0.24}]}, "structure": {"cell": {"a": 4.19, "c": 19.388}, "sites": [["La", "4e", 0, 0, 0.1291], ["Pd", "4e", 0, 0, 0.3033], ["Pd", "4f", 0, 0.5, 0.4999], ["P", "2c", 0, 0.5, 0.25], ["P", "4e", 0, 0, 0.4273]], "relaxed_in": "r²SCAN", "starting_structure": "a guess, made by putting other elements into another crystal's structure, and relaxing or resizing it with learned potentials", "slab": {"atoms": 27, "thickness_A": 12.3, "surface_cell": {"a": 4.19, "b": 10.14, "gamma": 101.9}}}, "ground_state": {"method": "r²SCAN", "program": "dft", "energy_above_hull_meV_per_atom": 0, "magnetic_order": "none"}, "notes_on_the_results": {"notes": ["Another cut of this face gives 1.37 J/m², as the mean of its two sides."]}, "run_times": {"this_property": ["The learned potential PET-OMat, first guess at the structure, which DFT may not use (9 atoms): 9 s on 4 vCPUs (AMD EPYC).", "The learned potential PET-OMat, screening and relaxations of candidate slabs, 3 runs (at most 112 atoms): from 36 s (1 face) to 2.6 min (12 faces) on 16 vCPUs, summing to 4.3 min.", "r²SCAN relaxation in a fixed cell, 4 runs (cell with vacuum): from 24 s (18 atoms, 81 k-points, 5 steps) to 4.8 min (45 atoms, 28 k-points, 5 steps) on 16 vCPUs, summing to 9.8 min.", "r²SCAN single point, 6 runs: from 50 s (18 atoms, 169 k-points, cell with vacuum) to 4.6 min (54 atoms, 42 k-points, cell with vacuum) on 16 vCPUs, summing to 12 min.", "r²SCAN single point, 2 runs (9 atoms): 2.4 min (1,183 k-points) and 4.3 min (1,248 k-points) on 4 vCPUs (Intel Xeon).", "Together these used 7.5 vCPU-hours.", "These runs were for 4 cuts of its faces together."]}}